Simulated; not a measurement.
{"formula": "CeNi2Si2", "space_group": "I4/mmm", "property": "magnetic ordering temperature, exchange couplings and magnons", "method": {"name": "r²SCAN linear response, with a classical Monte Carlo", "program": "The DFT code and UppASD 6.0.2"}, "notes": ["The spins are turned slightly, with all the electrons free to relax, and the energy is mapped on E = −Σ J e·e over pairs of unit vectors, so a positive J favours parallel spins.", "The response is on a k-mesh of 1,176 points, with 62 empty bands and a smearing of 0.1 eV.", "The Curie–Weiss temperature is much rougher than an ordering temperature, and can have the wrong sign where couplings compete.", "The remaining notes are on the crystal's structure and ground state.", "A real form can lie above another if it is made at high pressure or temperature. DFT can also misrank two forms, as r²SCAN puts rutile above anatase, and hcp Co above bcc.", "r²SCAN leaves the 4f electron of trivalent Ce at the Fermi level, which can make an insulator a metal. A partly filled 4f shell has several states in r²SCAN, and a calculation can end in one that is up to 0.1 eV per atom above the lowest.", "r²SCAN can give a metal moments that are too large, or that the real one lacks, and can choose the wrong order."], "caution": "Some of these results are doubtful; see the notes after them.", "values": {"curie_temperature_K": null}, "structure": {"cell": {"a": 4.031, "c": 9.452}, "sites": [["Ce", "2a", 0, 0, 0], ["Ni", "4d", 0, 0.5, 0.25], ["Si", "4e", 0, 0, 0.3704]], "relaxed_in": "r²SCAN", "starting_structure": "a measured one from the Crystallography Open Database"}, "ground_state": {"method": "r²SCAN", "program": "dft", "energy_above_hull_meV_per_atom": 15, "magnetic_order": "ferromagnetic"}, "notes_on_the_results": {"notes": ["Because of the f moments of Ce, none of the figures below is given as a value.", "In this calculation it is a metal. Its spins are Ce 0.51 μB, with what they induce around them. Spin–orbit coupling is left out, and the functional describes the f moments of Ce badly, so what follows may be far from the truth.", "The chief couplings in meV, each with the first atom's number of such neighbours: Ce–Ce +0.83 (4 at 4.03 Å), +0.81 (8 at 5.52 Å), −0.90 (4 at 5.70 Å), +0.05 (16 at 7.93 Å), −0.08 (4 at 8.06 Å), +0.12 (8 at 10.28 Å). They are chosen by strength, number and nearness, and the strongest left out is Ce–Ce −0.17 (2 at 9.45 Å).", "All of one atom's couplings add up to: Ce +8.20 meV. The model fades them out between 7 and 14 Å, and each sum is of the faded ones, though the chief couplings are given whole.", "In the model this order is stable against every small turn, so no spiral, canting or other order lies lower.", "In a classical Monte Carlo (UppASD) it orders at 24 K, against 32 K in mean field. Moments this small change their size as they turn, which the model leaves out, so the temperatures may be wrong by a factor of two or more. Couplings that oppose this order cancel 34% of those that favour it. The Monte Carlo's figure is sensitive to errors in that share. The Curie–Weiss temperature is +32 K.", "Magnons, by UppASD's linear spin-wave theory without anisotropy: their band is 63 meV wide, and the stiffness D of ħω = Dq² is 160 meV Å², the geometric mean of three principal values that run from 92 to 480. That is an exchange stiffness A of 0.43 pJ/m. But the long waves depend too much on distant couplings for that to be given as a value. The higher magnons would be broadened by the electrons' spin flips.", "The remaining notes are on the crystal's structure and ground state.", "The crystal lies 15 meV per atom above another structure of this formula, one built by analogy with a form of CePt₂Si₂, in space group P4/nmm."]}, "run_times": {"this_property": ["r²SCAN single point (5 atoms, 200 k-points, spin-polarised, light settings): 16 s on 4 vCPUs (AMD EPYC).", "r²SCAN single point with exchange couplings (5 atoms, 1,176 k-points, spin-polarised): 3.7 min on 16 vCPUs (AMD EPYC).", "UppASD, classical Heisenberg Monte Carlo temperature scan with the model's ground state and spin waves (1 spin and 71 couplings per cell, supercells of some thousands of spins): 27 s on 16 vCPUs (AMD EPYC).", "Together these used 67 vCPU-minutes."]}}